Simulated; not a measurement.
{"formula": "RhPt2Ga8", "space_group": "C2/m", "property": "electric field gradients and quadrupole couplings", "method": {"name": "r²SCAN", "program": "dft", "known_error": "These runs use's own PAW data, which differ from the ground state's."}, "notes": ["The gradients are for atoms at rest. Vzz is the tensor's principal value of largest size. A coupling is the size of eQVzz/h, for the isotope's tabulated quadrupole moment Q (Stone, IAEA, INDC(NDS)-0833, 2021). A site's number counts its element's sites in the structure's order.", "Spin–orbit coupling is left out, which can move the gradients at and beside Pt. In our tests it moved some heavy elements' by next to nothing, and Bi's in Bi₂Se₃ by over half.", "We haven't compared a gradient at Pt with measurement, so the known error doesn't cover it."], "caution": "Some of these results are doubtful; see the notes after them.", "structure": {"cell": {"a": 19.13, "b": 3.174, "c": 6.079, "beta": 102.77}, "sites": [["Rh", "2a", 0, 0, 0], ["Pt", "4i", 0.3352, 0, 0.3513], ["Ga", "4i", 0.0975, 0, 0.3481], ["Ga", "4i", 0.1405, 0, 0.9639], ["Ga", "4i", 0.2752, 0, 0.7085], ["Ga", "4i", 0.4688, 0, 0.2889]], "relaxed_in": "r²SCAN", "starting_structure": "a calculated one from the Alexandria database"}, "values": {"sites": {"Rh": {"Vzz_1e21_V_per_m2": 4.79, "asymmetry": 0.33}, "Pt": {"Vzz_1e21_V_per_m2": 11.3, "asymmetry": 0.88, "Vzz_axis": "along b"}, "Ga1": {"Vzz_1e21_V_per_m2": -13.0, "asymmetry": 0.25, "isotope": "69Ga", "quadrupole_coupling_size_MHz": 53.7, "highest_NQR_line_MHz": 27.1}, "Ga2": {"Vzz_1e21_V_per_m2": -5.45, "asymmetry": 0.17, "isotope": "69Ga", "quadrupole_coupling_size_MHz": 22.5, "highest_NQR_line_MHz": 11.3}, "Ga3": {"Vzz_1e21_V_per_m2": -4.5, "asymmetry": 0.2, "isotope": "69Ga", "quadrupole_coupling_size_MHz": 18.6, "highest_NQR_line_MHz": 9.37}, "Ga4": {"Vzz_1e21_V_per_m2": -7.97, "asymmetry": 0.33, "isotope": "69Ga", "quadrupole_coupling_size_MHz": 33.0, "highest_NQR_line_MHz": 16.8}}}, "ground_state": {"method": "r²SCAN", "program": "dft", "energy_above_hull_meV_per_atom": 87, "magnetic_order": "none"}, "notes_on_the_results": {"notes": ["By Löwdin's projections in the DFT code, Pt's d orbitals hold 8.98 electrons, and dxy + dx²−y² − (dxz + dyz)/2 − dz² is −0.03, with z along the axis of Vzz. These counts move charge from anions to cations, so they compare only between sites with like neighbours, and to about 0.03 electron. A positive imbalance makes Vzz more positive, but uneven p orbitals, which aren't counted, often outweigh it.", "The gradient at Pt is what is left of large parts that cancel.", "At Rh, Ga1, Ga2, Ga3 and Ga4, a coarser mesh of k-points may change the gradient by up to a quarter, or by 0.04 × 10²¹ V/m² where it is small.", "Where the asymmetry is near 1, Vzz's sign and axis say little."]}, "run_times": {"this_property": ["r²SCAN single point with electric field gradients (11 atoms, 1,260 k-points): 34 s on 16 vCPUs (Intel Xeon).", "r²SCAN single point with electric field gradients on a coarser k-mesh as a check (11 atoms, 480 k-points): 60 s on 4 vCPUs (Intel Xeon).", "r²SCAN single point (11 atoms, 480 k-points): 17 s on 16 vCPUs (AMD EPYC).", "Together these used 18 vCPU-minutes."]}}